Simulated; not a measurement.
{"formula": "KSrVSe4", "space_group": "P2_1/m", "property": "spin–orbit splittings at the band edges", "method": {"name": "r²SCAN with spin–orbit coupling", "program": "dft", "known_error": "In our tests on 11 semiconductors with no atom heavier than tellurium, r²SCAN's split-off energies were typically 5% under the measured ones (in Carrier and Wei, arXiv:cond-mat/0403409), while its gaps are usually too narrow, and its spin splittings have had only one test against measurement (Sakano et al., arXiv:1205.3005)."}, "notes": ["The bands, and so the gap, were made self-consistent with spin–orbit coupling, with no atom moved.", "The crystal has an inversion, which with time reversal keeps every level twofold, so no band's spins are split.", "Coordinates of k are in the reciprocal axes of the conventional cell.", "The remaining notes are on the crystal's structure and ground state.", "The gap in r²SCAN+rVV10 is typically 20 to 30% too narrow, by our tests."], "structure": {"cell": {"a": 6.889, "b": 6.906, "c": 8.99, "beta": 108.12}, "sites": [["K", "2e", 0.2134, 0.25, 0.4257], ["Sr", "2e", 0.2711, 0.25, 0.9545], ["V", "2e", 0.7001, 0.25, 0.802], ["Se", "2e", 0.8788, 0.25, 0.0614], ["Se", "2e", 0.9037, 0.25, 0.6469], ["Se", "4f", 0.4851, 0.5077, 0.7489]], "relaxed_in": "r²SCAN+rVV10", "starting_structure": "a calculated one from the Alexandria database"}, "values": {"r²SCAN_gap_without_the_coupling_eV": 1.19, "r²SCAN_gap_with_the_coupling_eV": 1.18, "valence_top_at": "near k = (0.29, 0, 0)", "conduction_bottom_at": "Γ", "valence_spin_splitting_meV": 0, "valence_spin_splitting_coefficient_α_eV_Å": 0, "conduction_spin_splitting_meV": 0, "conduction_spin_splitting_coefficient_α_eV_Å": 0}, "ground_state": {"method": "r²SCAN+rVV10", "program": "dft", "energy_above_hull_meV_per_atom": 0, "magnetic_order": "none"}, "notes_on_the_results": {"notes": ["Without the coupling, neither edge is a threefold level that lies clear of the other bands, so no split-off energy is given."]}, "run_times": {"this_property": ["r²SCAN single point, 2 runs (14 atoms): 13 s (24 k-points) and 29 s (96 k-points) on 4 vCPUs (Intel Xeon).", "r²SCAN single point with band energies (14 atoms, 24 k-points, bands at 76 k-points): 16 s on 16 vCPUs (Intel Xeon).", "r²SCAN single point with band energies, 2 runs (14 atoms, 24 k-points): 27 s (bands at 11 k-points) and 51 s (bands at 27 k-points) on 4 vCPUs (Intel Xeon).", "r²SCAN+SOC single point with band energies (14 atoms, 24 k-points, with a search for the band edges over many further k-points): 34 s on 16 vCPUs (Intel Xeon).", "Together these used 21 vCPU-minutes."]}}